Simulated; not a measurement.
{"step": "SiBr2* → SiBr* + Br*", "face": "ZrSi₂(021)", "about": "Part of a network of reactions for the thermal atomic layer deposition of ZrSi2 on itself. The slab was cut from the crystal at rev-vdW-DF2's lattice (a = 3.698, b = 14.789, c = 3.674 Å), and is 8.9 Å thick, with its lowest 56% of atoms held and Si outermost. In rev-vdW-DF2 it had the lowest surface energy, by only 2.8%, of 36 endings of 9 low-index faces that aren't polar, each in its smallest cell, at chemical potentials midway between those of the film's equilibria with its two neighbouring solids. In rev-vdW-DF2's tests of this slab with Cl, CO and an adatom, a finer k-mesh than the energies' moved an energy of adsorption by up to 0.02 eV (1.3%), a wider cell (where the site was the same) by 0.03 eV (2.3%), and more held layers by 0.10 eV (7.1%), where the percentages are of those energies' mean size. By rev-vdW-DF2's static energies this ending would take up more Si even at the film's Si-poor limit, so a lone fragment here binds to a face that would probably be partly covered.", "method": "Plane-wave PAW DFT in our DFT code. rev-vdW-DF2 made the structures and vibrations, from starts that learned potentials proposed, and r²SCAN+rVV10, optB88-vdW and RPBE are single points on those structures. optB88-vdW is close kin to rev-vdW-DF2, so their agreement shows little, and RPBE has no dispersion, so it binds large fragments too weakly. A star marks what is adsorbed. Each fragment is alone in its cell on a clean face, where a film that grows is crowded and rough. Energies are electronic, with no zero-point energy unless they say so. The slab is Zr18Si36, with its lowest 30 atoms held, in a cell of 0.92 nm² by 25 Å, with a dipole correction. Its k-mesh is 2×2 shifted for structures and 3×3 for energies, which are extrapolated from a Gaussian smearing of 0.2 eV. Each energy had a search for lower electronic states. rev-vdW-DF2's also tested for a magnet, and the other methods have spin only where it found one. Wavenumbers are with the slab held still, so by the reduced mass the stretch of a bond to one of its atoms is too low, by up to about half where that atom is much the lighter. Reactants and products are each at their lowest found, and apart, from runs that aren't among those timed here. Free molecules and solids were relaxed in rev-vdW-DF2 too, in cells and meshes of their own, and each method has one cutoff for them and the slab. Atoms count as bonded within 1.22 times the sum of their covalent radii plus 0.1 Å, and hollows of different stacking aren't told apart.", "search": "The learned potential PET-MAD began 18 scans and 40 guesses with the bonds half made, and refined the lowest, which it also tried at 24 other places. Another learned potential climbed from 32 copies of the lowest tops. DFT tried 4 of the lowest paths, and a lower one may exist. Moves between sites and conformers are taken to be faster than the step. One calculator jumped between all these structures, which is the likely cause of any warning on its trajectory's energy.", "known_errors": ["Against 15 barriers of small molecules on Ru, Rh, Ir and NiAl, derived from measurements (three are those of functionals that match molecular beams, one of them RPBE), the mean absolute error was 0.41 eV (46% of the mean size) in rev-vdW-DF2, 0.50 (55%) in r²SCAN+rVV10, 0.35 (39%) in optB88-vdW and 0.16 (18%) in RPBE. On average rev-vdW-DF2 put the 7 from the gas 0.56 eV (77%) too low, the 5 splittings on the surface 0.29 eV (31%) too low and the 3 recombinations 0.28 eV (22%) too high. In rev-vdW-DF2, 29 differences between them of over 0.2 eV (0.87 on average) were 58% off, and 86% had the right sign. So rev-vdW-DF2 missed our pass mark (0.2 eV and 25%, with differences under 50% off and 85% right in sign). RPBE met it. Trends between faces are barely tested. No measured case had a halogen, a precursor or a large ligand, or was on Mo or a silicide.", "A random 162 steps were searched again on PET-MAD alone, about three times as hard and from another seed. In rev-vdW-DF2 its top was over 0.1 eV lower (about 14% of a typical barrier) in 24, and that much higher in 11. Only 10 of the lower ones were converged saddles that lead to the products, and those were at most 0.5 eV lower.", "As a test of the program alone, VASP made r²SCAN+rVV10 single points on the same structures for 1099 steps of smaller fragments without spin. Its barriers differed from our DFT code's by a mean 0.004 eV (0.6% of their mean size), and by at most 0.03."], "outcome": "The top is a saddle that was converged on DFT's forces, with a negative curvature along its mode. DFT relaxations from its two sides gave the structures before and after it. Those could stop at 0.05 eV/Å, so either may be a shelf and no true minimum.", "top_above_the_reactants_eV": {"rev-vdW-DF2": 0.14, "r²SCAN+rVV10": 0.26, "optB88-vdW": 0.19, "RPBE": 0.21, "range": "0.12 eV, 60% of their mean size (0.12 eV without RPBE)"}, "top_above_the_free_molecule_eV": {"rev-vdW-DF2": -2.24, "r²SCAN+rVV10": -2.51, "optB88-vdW": -2.14, "RPBE": -1.44, "range": "1.07 eV, 51% of their mean size (0.37 eV without RPBE)", "signs": "agree"}, "reaction_energy_eV": {"rev-vdW-DF2": -0.97, "r²SCAN+rVV10": -1.02, "optB88-vdW": -0.88, "RPBE": -0.91, "range": "0.14 eV, 15% of their mean size (0.14 eV without RPBE)", "signs": "agree"}, "rates": {"about": "By transition-state theory, at kT/h over the highest in free energy of the top and the two sides, with no tunnelling, diffusion or count of equivalent paths. Where two fragments meet, a constant is per site, and is to be multiplied by both coverages. The adsorbate's atoms vibrate harmonically on a rigid slab, with imaginary modes and those under 50 cm⁻¹ raised to that, which understates the entropy of what is loosely bound.", "°C": [200, 300, 400], "forward": {"rev-vdW-DF2_zero_point_change_to_the_top_eV": -0.01, "rev-vdW-DF2_prefactor_over_the_top_at_300_°C_per_s": "1.9e+12", "log10_rate_constant_per_s": {"rev-vdW-DF2": [10.9, 11.1, 11.3], "r²SCAN+rVV10": [9.6, 10.1, 10.5], "optB88-vdW": [10.4, 10.8, 11.0], "RPBE": [10.2, 10.6, 10.8], "range": [1.3, 1.0, 0.8], "range_without_RPBE": [1.3, 1.0, 0.8]}}, "backward": {"rev-vdW-DF2_zero_point_change_to_the_top_eV": -0.01, "rev-vdW-DF2_prefactor_over_the_top_at_300_°C_per_s": "3.0e+12", "log10_rate_constant_per_s": {"rev-vdW-DF2": [0.7, 2.8, 4.2], "r²SCAN+rVV10": [-1.0, 1.3, 3.0], "optB88-vdW": [1.2, 3.2, 4.6], "RPBE": [0.6, 2.7, 4.2], "range": [2.2, 1.9, 1.6], "range_without_RPBE": [2.2, 1.9, 1.6]}}, "from_the_gas": {"about": "Of an ideal gas that is trapped at every collision, and then either leaves or takes this step, on 15 sites a nm².", "collisions_per_site_and_s_at_10_Pa": [5900.0, 5400.0, 4900.0], "log10_chance_per_collision": {"rev-vdW-DF2": [0.0, 0.0, 0.0], "r²SCAN+rVV10": [0.0, 0.0, 0.0], "optB88-vdW": [0.0, 0.0, 0.0], "RPBE": [0.0, 0.0, 0.0], "range": [0.0, 0.0, 0.0], "range_without_RPBE": [0.0, 0.0, 0.0]}}}, "in_rev-vdW-DF2": {"apart": {"SiBr2*": "Si to 2 Si and 1 Zr", "Br*": "Br to 1 Si and 1 Zr", "SiBr*": "Si to 3 Si and 2 Zr"}, "along_the_path": {"before": {"eV_against_the_top_on_the_structures_mesh": -0.09, "parting_Si2–Br3_Å": 2.38, "bonded": "Si to 2 Si and 1 Zr; Br to 1 Zr"}, "top": {"eV_against_the_top_on_the_structures_mesh": 0.0, "parting_Si2–Br3_Å": 2.55, "bonded": "Si to 2 Si and 1 Zr; Br to 1 Zr"}, "after": {"eV_against_the_top_on_the_structures_mesh": -0.73, "parting_Si2–Br3_Å": 4.11, "bonded": "Si to 3 Si and 2 Zr; Br to 1 Si and 2 Zr"}}, "at_the_top": {"bonds_to_the_slab_Å": {"Si2–Si(s)": [2.36, 2.48], "Si2–Zr(s)": [3.25], "Br3–Zr(s)": [2.88]}, "own_bonds_Å": {"Br1–Si2": 2.28, "Si2–Br3": 2.55}, "bader_charge_e": -0.48, "bader_charges_e": {"Br1": -0.62, "Si2": 0.69, "Br3": -0.56}, "work_function_eV": {"clean": 4.95, "with_it": 5.25}, "d_band_centre_of_the_bonded_atoms_when_clean_eV": 1.3, "largest_move_of_a_slab_atom_Å": 0.25, "wavenumbers_cm-1": "16i 38 52 66 105 117 200 242 392", "structure_Å": "Br1 0.00 0.00 2.92; Si2 -0.60 0.94 0.93; Br3 -1.09 3.24 1.91; Zr(s) -1.36 3.47 -0.95; Si(s) 0.97 1.87 -0.56; Si(s) -1.07 -1.03 -0.51"}}, "notes": ["No barrier was sought between the gas and its adsorbed state."], "run_times": ["a search for a fragment's poses with the learned potential PET-MAD (57 atoms): 246 s on 16 vCPUs (AMD EPYC).", "a search for a step's saddles with the learned potential PET-MAD (57 atoms): 183 s on 16 vCPUs (Intel Xeon).", "rev-vdW-DF2 search for a saddle and its ends in our DFT code, with the learned potential PET-MAD choosing the steps, 2 runs (57 atoms): 234 to 694 s each on 16 vCPUs (AMD EPYC, Intel Xeon).", "rev-vdW-DF2 relaxation of a slab in our DFT code (54 atoms): 18 s on 16 vCPUs (AMD EPYC).", "rev-vdW-DF2 single point on a slab in our DFT code, with a search for lower electronic states, 3 runs (54 to 57 atoms): 11 to 97 s each on 16 vCPUs (AMD EPYC).", "r²SCAN+rVV10 single point on a slab in our DFT code, with a search for lower electronic states, 2 runs (54 to 57 atoms): 54 to 105 s each on 16 vCPUs (AMD EPYC, Intel Xeon).", "optB88-vdW single point on a slab in our DFT code, with a search for lower electronic states, 2 runs (54 to 57 atoms): 47 to 50 s each on 16 vCPUs (Intel Xeon).", "RPBE single point on a slab in our DFT code, with a search for lower electronic states, 2 runs (54 to 57 atoms): 14 to 16 s each on 16 vCPUs (AMD EPYC).", "searches for saddles and their ends with a learned potential, and not DFT (57 atoms): 18 s on one shared H100.", "rev-vdW-DF2 force constants of an adsorbate by finite differences in our DFT code (57 atoms): 145 s on 16 vCPUs (Intel Xeon)."]}